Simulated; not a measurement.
{"formula": "PdInSb", "space_group": "F-43m", "property": "Bader charges", "method": {"name": "r²SCAN, with Bader's analysis of the density", "program": "our DFT code", "known_error": "In our tests on over 100 crystals, our DFT code's and VASP's mean charges of an element differed by 0.01 e in the median, and by about 0.3 e at most, in perchlorates, where our DFT code's match a calculation with all the electrons."}, "notes": ["A Bader charge is not an oxidation state: in a salt it's usually smaller, and in an alloy it also counts how the atoms share the space.", "Our own script averages the atoms' charges, and gives any maximum of the density on a bond between two like atoms of a non-metal or metalloid to those atoms.", "Electrons between the atoms, as in an electride, count as an atom's unless the density has a maximum there.", "The values leave out spin–orbit coupling."], "structure": {"cell": {"a": 6.474}, "sites": [["Pd", "4a", 0, 0, 0], ["In", "4c", 0.25, 0.25, 0.25], ["Sb", "4d", 0.75, 0.75, 0.75]], "relaxed_in": "r²SCAN", "starting_structure": "a calculated one from the Open Quantum Materials Database"}, "values": {"mean_charges_e": {"Pd": -0.68, "In": 0.65, "Sb": 0.03}, "mean_basin_volumes_Å3": {"Pd": 20.5, "In": 20.4, "Sb": 26.9}}, "ground_state": {"method": "r²SCAN", "program": "our DFT code", "energy_above_hull_meV_per_atom": 34, "magnetic_order": "none"}, "run_times": {"this_property": ["Our DFT code, r²SCAN single point with Bader charges (3 atoms, 15×15×15 k-mesh): 15 s on 4 vCPUs (AMD EPYC)."]}}